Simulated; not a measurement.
{"formula": "Nb2BN", "space_group": "Cmcm", "property": "surface energy and work function", "of": {"face": "(1 1 0)", "termination": "Nb, with N at 0.38 Å, Nb at 0.77 Å and B at 1.25 Å beneath it as cut"}, "method": {"name": "r²SCAN on a slab", "program": "dft", "known_error": "In our r²SCAN tests, work functions were 0.2 eV too low on average and up to 0.7 (37 faces of 16 crystals), and five elements' mean surface energies within 21% of measurement; compounds' are untested."}, "notes": ["The surface stress is rough: in our test on one face of a metal, it went from 0.8 to 1.9 N/m with the mesh and the thickness.", "The cut breaks 42.4 Nb–Nb (2.95 to 3.31 Å), 21.2 Nb–B (2.37 to 2.39 Å) and 14.1 Nb–N (2.23 Å) bonds per nm², for the two new faces together.", "The slab is bare and stoichiometric. A learned potential (PET-OMat) chose its cut and starting positions, from which r²SCAN relaxed it. A reconstruction may have been missed, and no other thickness was tried."], "structure": {"cell": {"a": 3.166, "b": 17.91, "c": 3.115}, "sites": [["Nb", "4c", 0, 0.073, 0.25], ["Nb", "4c", 0, 0.3187, 0.25], ["B", "4c", 0, 0.4728, 0.25], ["N", "4c", 0, 0.1944, 0.25]], "relaxed_in": "r²SCAN", "starting_structure": "a calculated one from the Open Quantum Materials Database", "slab": {"atoms": 32, "thickness_A": 12.5, "surface_cell": {"a": 3.12, "b": 9.09, "gamma": 90.0}}}, "values": {"surface_energy_J_per_m2": 3.33, "work_function_eV": 3.28, "tensile_surface_stress_averaged_over_directions_N_per_m": 1.1, "outer_atoms_move_out_from_slab_middle_A": {"Nb": -0.04}}, "ground_state": {"method": "r²SCAN", "program": "dft", "energy_above_hull_meV_per_atom": 33, "magnetic_order": "none"}, "run_times": {"this_property": ["The learned potential PET-OMat, first guess at the structure, which DFT may not use (8 atoms): 9 s on 4 vCPUs (AMD EPYC).", "The learned potential PET-OMat, screening and relaxations of candidate slabs, 3 runs (at most 112 atoms): from 20 s (1 face) to 2.7 min (15 faces) on 16 vCPUs, summing to 3.6 min.", "r²SCAN relaxation in a fixed cell (16 atoms, 144 k-points, cell with vacuum, 5 steps): 34 s on 4 vCPUs (Intel Xeon 6975P-C).", "r²SCAN relaxation in a fixed cell, 2 runs (32 atoms, 48 k-points, cell with vacuum): 34 s (7 steps) and 41 s (6 steps) on 16 vCPUs (AMD EPYC).", "r²SCAN single point (16 atoms, 324 k-points, cell with vacuum): 88 s on 4 vCPUs (AMD EPYC 7R43).", "r²SCAN single point, 5 runs: from 11 s (8 atoms, 2,592 k-points) to 35 s (32 atoms, 108 k-points, cell with vacuum) on 16 vCPUs (AMD EPYC), summing to 1.7 min.", "Together these used 1.9 vCPU-hours.", "These runs were for 3 cuts of its faces together."]}}